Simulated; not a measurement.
{"formula": "YAgCr2O8", "space_group": "I-4", "property": "second-order optical susceptibility", "method": {"name": "r²SCAN perturbation theory to third order, for the electrons at low frequency with the ions held", "program": "The DFT code, with our own scripts for the figures over directions", "known_error": "In our tests on CdTe, ZnGeP₂, GaAs and ZnO, whose gaps in r²SCAN are under 1.5 eV, the largest entries were 1.2, 1.2, 1.35 and 3.2 times those measured with infrared light (ZnO's by Zu et al., arXiv:2304.14532), and a smaller entry was far rougher."}, "notes": ["The response has local fields but no excitons, and keeps r²SCAN's own gap, which is about 1.5 eV on its k-mesh, though a mesh can miss the band edges.", "d is half of χ⁽²⁾, in Voigt's notation with x, y and z along a, b and c. Symmetry, and Kleinman's at low frequency, gives the entries that aren't listed, and all change sign in the inverted crystal.", "A powder's d is Kurtz and Perry's root mean square over orientations, which ignores phase matching. The largest d is a size, without its sign.", "Miller's ratio is the powder's d over the cube of the mean linear susceptibility.", "The remaining notes are on the crystal's structure and ground state.", "The gap in r²SCAN is typically 20 to 30% too narrow, by our tests."], "values": {"powder_d_pm_per_V": 17.7, "largest_d_with_pump_and_harmonic_polarised_alike_pm_per_V": 24.2, "light_polarised_for_that_d": "at θ = 55° from z and φ = −2° from x", "d_pm_per_V": {"d31": -20.9, "d14": 1.46}, "refractive_indices_for_light_polarised": {"across c": 2.418, "along c": 2.323}, "miller_ratio_pm_per_V": 0.171}, "structure": {"cell": {"a": 5.024, "c": 11.407}, "sites": [["Ag", "2a", 0, 0, 0], ["Y", "2c", 0, 0.5, 0.25], ["Cr", "2b", 0, 0, 0.5], ["Cr", "2d", 0, 0.5, 0.75], ["O", "8g", 0.12, 0.2427, 0.4178], ["O", "8g", 0.1363, 0.7453, 0.8254]], "relaxed_in": "r²SCAN", "starting_structure": "a calculated one, made by putting other elements into a structure from the Materials Project or the Crystallography Open Database and relaxing it with the learned potential PET-OMat"}, "ground_state": {"method": "r²SCAN", "program": "dft", "energy_above_hull_meV_per_atom": 7, "magnetic_order": "none"}, "run_times": {"this_property": ["r²SCAN DFPT Raman tensors and χ⁽²⁾ with their ground state (12 atoms, 5×5×5 k-mesh, further k-points of its own for the field's response): 95 s on 16 vCPUs (AMD EPYC)."]}}